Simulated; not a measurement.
{"material": "amorphous Al₆₁Si₂₃Y₁₆ oxide", "nominal_atomic_percent": {"Al": 23.33, "O": 61.76, "Si": 8.8, "Y": 6.12}, "how_its_cells_were_made": "The learned potential PET-MAD-S 1.6 cooled 6 melts of about 102 atoms (starting temperature 3800 to 4100 K) at 83 to 91 K/ps, with its pressure corrected to DFT's, to 45% of their starting temperature, and then to 300 K in a few ps. VASP, in r²SCAN+rVV10 without spin, then relaxed each glass's atoms and volume at 0 K. Springs kept the hot anions from pairing. So fast a quench leaves more disorder than a real glass has, and the composition may really crystallise or unmix.", "cell": "Number 5 of 6. One cell's values scatter about the glass's.", "atoms_in_the_cell": {"Al": 24, "O": 63, "Si": 9, "Y": 6}, "structure": {"method": "A learned potential's quench, last relaxed in r²SCAN+rVV10 by our DFT code.", "cubic_cell_side_angstrom": 10.804, "positions_angstrom": {"Al": [[10.65, 8.31, 7.13], [5.13, 4.98, 5.88], [7.55, 8.47, 10.1], [6.44, 4.68, 8.91], [10.14, 10.78, 2.11], [0.35, 5.76, 7.08], [5.16, 2.9, 4.28], [3.43, 10.64, 7.95], [9.88, 3.13, 1.98], [4.67, 7.71, 4.09], [4.85, 10.13, 10.39], [8.0, 9.61, 6.57], [3.2, 7.38, 6.85], [8.67, 0.16, 8.58], [6.98, 4.27, 1.06], [4.91, 7.09, 9.67], [10.72, 8.38, 0.29], [4.36, 3.72, 10.13], [4.35, 1.77, 1.16], [6.45, 7.12, 7.37], [1.43, 4.02, 8.87], [3.95, 9.99, 5.01], [2.17, 5.83, 10.53], [0.71, 0.72, 6.9]], "O": [[6.34, 5.32, 7.22], [3.03, 9.85, 10.36], [3.39, 2.27, 10.57], [0.46, 2.67, 9.49], [4.33, 1.89, 3.02], [1.39, 7.24, 7.02], [9.31, 9.41, 7.77], [5.56, 3.16, 0.8], [0.7, 5.49, 9.55], [10.56, 0.57, 3.93], [4.38, 3.28, 5.87], [8.66, 1.78, 9.54], [10.39, 9.24, 3.08], [6.9, 5.49, 2.34], [8.29, 6.04, 4.66], [1.79, 2.39, 3.55], [10.05, 8.02, 5.31], [1.33, 4.31, 7.2], [7.43, 0.31, 7.31], [5.44, 0.38, 0.86], [4.76, 7.31, 7.91], [10.14, 6.59, 3.03], [10.6, 4.61, 1.35], [0.39, 9.96, 6.04], [6.16, 1.51, 4.84], [3.91, 6.96, 2.74], [5.24, 9.4, 3.89], [1.89, 0.63, 8.18], [0.83, 2.08, 5.79], [10.13, 3.17, 3.73], [2.95, 4.55, 9.42], [9.43, 4.01, 8.16], [10.63, 1.64, 1.42], [3.59, 8.31, 5.39], [2.91, 8.95, 7.98], [6.42, 4.15, 4.62], [1.71, 5.5, 3.12], [7.64, 4.61, 10.24], [3.11, 7.28, 10.02], [9.07, 7.79, 10.8], [2.69, 10.8, 4.17], [3.11, 5.08, 1.04], [3.55, 5.77, 6.08], [8.66, 10.1, 5.01], [5.56, 3.16, 8.8], [0.91, 6.94, 0.95], [5.25, 5.43, 10.04], [0.78, 8.49, 9.5], [8.33, 0.15, 2.08], [3.97, 4.39, 3.57], [9.84, 6.76, 7.67], [5.77, 6.47, 4.69], [8.16, 3.07, 1.59], [5.69, 8.53, 10.45], [6.88, 8.38, 6.33], [0.04, 5.51, 5.35], [4.87, 0.2, 8.87], [0.09, 10.07, 0.65], [4.16, 0.17, 6.41], [7.24, 7.13, 8.97], [7.82, 10.19, 9.95], [2.74, 0.77, 1.63], [10.03, 1.2, 7.74]], "Si": [[10.25, 9.69, 4.62], [9.82, 2.56, 8.69], [2.37, 8.64, 9.49], [3.31, 5.49, 2.58], [9.83, 6.52, 4.61], [0.44, 5.88, 2.13], [0.31, 2.04, 4.27], [6.94, 5.54, 3.94], [2.82, 1.19, 3.16]], "Y": [[2.2, 4.23, 5.21], [9.32, 5.86, 9.58], [7.46, 1.26, 0.47], [5.69, 1.61, 7.13], [6.98, 10.72, 3.73], [1.45, 0.96, 10.68]]}}, "density": {"method": "The volume that VASP's r²SCAN+rVV10 gave after the learned potential's quench.", "known_error": "It was 4% from the measured density (root mean square) in 45 oxide glasses and dense films.", "g_per_cm3": 3.21}, "thermal_conductivity": {"method": "Calculated by the harmonic theory of Allen and Feldman, in r²SCAN+rVV10 without spin, by our plane-wave PAW DFT code. That relaxed the cell's atoms again at its volume, to 0.003 eV/Å, and found its force constants by perturbation theory, at 500 eV and Γ. They were interpolated to 4×4×4 wavevectors, with the long-ranged forces of the Born charges. A mode's diffusivity sums its couplings to the others by the heat flux, and we gave that sum's delta function a Gaussian's standard deviation of 1.4 meV, which is four spacings of the lower half of the modes. The modes have Bose–Einstein statistics, and the structure is frozen at every temperature. Anharmonicity, the long free paths of sound waves, any electrons' heat and a film's interfaces are left out.", "known_error": "It usually reads low, and it failed its check on films. For about 55 bulk oxide glasses at room temperature, it gave a median 0.8 of the measured value, and 0.65 to 1.1 for eight in ten. About a quarter of those were measured as diffusivities, which we multiplied by our own heat capacities. For 19 oxide and nitride films the median was 0.8 too, but that range was 0.5 to 1.6, and it predicted the changes between one laboratory's films no better than assuming none. In–Zn and In–Ga–Zn oxides read 0.45 to 0.75, and no oxide of Hf or Zr could be checked. Other temperatures are nearly unchecked, and the cold values can be much lower still, as Si₃N₄'s was at 100 K.", "at_300_k_w_per_m_k": 1.0, "along_x_y_and_z_at_300_k_w_per_m_k": [1.02, 1.02, 0.96], "by_temperature_w_per_m_k": {"100 K": 0.446, "150 K": 0.654, "200 K": 0.807, "250 K": 0.918, "300 K": 1.0, "400 K": 1.11, "500 K": 1.17, "600 K": 1.21}}, "dielectric_response": {"method": "Perturbation theory in r²SCAN+rVV10 by our DFT code, on a shifted 2×2×2 mesh, with the ions' part from the harmonic modes at Γ. One soft mode can dominate that part in a cell.", "known_error": "These weren't themselves checked against measurements. In 356 oxide cells both constants were a median 2% above those of a method in VASP, whose static constant erred by about 25% against measured oxides. That one was 1.6 to 1.8 times too high for five of nine films with much La or Zr, and only 0.4 to 0.6 of the four highest measured constants, those of Nb₂O₅, SrTa₂O₆, LaLuO₃ and a bismuth borate.", "electronic_dielectric_constant": 2.76, "static_dielectric_constant": 7.85, "mean_born_charges_e": {"Al": 2.72, "O": -1.83, "Si": 3.18, "Y": 3.58}}, "run_times": ["r²SCAN+rVV10 relaxation, perturbation theory with a field and Allen–Feldman sums in our DFT code (102 atoms): 381 s on 16 vCPUs (AMD EPYC)."]}